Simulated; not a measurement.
{"formula": "Pd4Pt2Cu3", "space_group": "C2/m", "property": "plasma frequency and Fermi velocity", "method": {"name": "r²SCAN", "program": "The DFT code and BoltzTraP2 26.3.1", "known_error": "In our tests on 28 metals, its plasma frequencies missed the measured ones by 13% in the median and were mostly too high, most of all in the magnets Fe and FeSn, at 1.7 and 2.6 times the measured."}, "notes": ["BoltzTraP2 interpolated the bands from 3386 irreducible k-points. The sums over the Fermi surface are at 300 K, without spin–orbit coupling. The plasma frequency is Drude's, unscreened. All electrons are taken to have one mean free path λ, which isn't calculated. Correlations that make electrons heavier are left out."], "values": {"plasma_frequency_eV": 4.72, "rms_fermi_velocity_1e5_m_per_s": 3.14, "resistivity_times_mean_free_path_1e-16_ohm_m2": 8.97, "lowest_plasma_frequency_eV": 3.73, "highest_plasma_frequency_eV": 5.94, "resistivity_times_mean_free_path_along_best_axis_1e-16_ohm_m2": 5.67, "resistivity_times_mean_free_path_along_worst_axis_1e-16_ohm_m2": 13.7}, "structure": {"cell": {"a": 13.531, "b": 2.733, "c": 8.973, "beta": 130.86}, "sites": [["Pd", "4i", 0.0302, 0, 0.6934], ["Pd", "4i", 0.3439, 0, 0.6741], ["Pt", "4i", 0.3129, 0, 0.9494], ["Cu", "2a", 0, 0, 0], ["Cu", "4i", 0.3431, 0, 0.3806]], "relaxed_in": "r²SCAN", "starting_structure": "a calculated one from the Alexandria database"}, "ground_state": {"method": "r²SCAN", "program": "dft", "energy_above_hull_meV_per_atom": 41, "magnetic_order": "none"}, "notes_on_the_results": {"notes": ["The plasma frequency is 5.94 eV along b, 4.19 at 18° from the normal to the bc plane and 3.73 at 18° from c, with a root mean square of 4.72. On their own k-mesh, these sums have 1.20 states per eV and atom at the Fermi level.", "The resistivity times λ is 5.67 × 10⁻¹⁶ Ω m² along b, 11.7 at 5° from the normal to the bc plane and 13.7 at 5° from c, with a harmonic mean of 8.97."]}, "run_times": {"this_property": ["r²SCAN single point with band energies, 11 runs (9 atoms, 375 k-points): from 12 s (bands at 182 k-points) to 37 s (bands at 847 k-points) on 16 vCPUs, summing to 3.6 min.", "BoltzTraP2, band interpolation and Boltzmann transport, 3 runs (9 atoms, 12 bands): from 10 s (182 irreducible k-points) to 17 s (1,161 irreducible k-points) on 4 vCPUs (AMD EPYC), summing to 39 s.", "BoltzTraP2, band interpolation and Boltzmann transport (9 atoms, 12 bands, 3,386 irreducible k-points): 41 s on 32 vCPUs (AMD EPYC).", "Together these used 83 vCPU-minutes."]}}